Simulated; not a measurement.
{"formula": "PdSe", "space_group": "P4_2/mbc", "property": "relaxed structure and ground state", "method": {"name": "B3LYP", "program": "dft", "in_general": "The crystal is relaxed with density functional theory in a plane-wave PAW code, using B3LYP, a hybrid functional that was fitted to molecules, with a fifth of exact exchange, with spin. DFT starts from a learned potential's guess (PET-MAD or PET-OMat) where that lies near the starting structure, and from the starting structure too where the guess goes far. A few collinear magnetic orders are tried wherever a moment survives, and the relaxation keeps the starting symmetry unless such an order lowers it. All this is at 0 K, for perfectly ordered crystals, without zero-point energy, spin–orbit coupling, a Hubbard U or long-range dispersion forces. Here r²SCAN relaxes each crystal first and searches its magnetic orders. B3LYP then relaxes it again on a coarser k-mesh, and its energy is corrected to the usual mesh by the change that r²SCAN shows between the two. In HSE06, where we tested it, that leaves an error of about 2 meV per atom in an insulator, and up to 20 in a metal. Where both functionals give a crystal no moments and a gap of over 0.15 eV, and r²SCAN shows that the coarser mesh displaces its structure, that is corrected in the same way."}, "values": {"volume_Å3_per_atom": 21.14, "density_g_per_cm3": 7.28, "formation_energy_eV_per_atom": -0.463, "band_gap_eV": 1.2, "least_direct_gap_eV": 1.25, "magnetic_order": "none"}, "structure": {"cell": {"a": 11.867, "c": 7.205}, "sites": [["Pd", "8g", 0.1128, 0.6128, 0.25], ["Pd", "8h", 0.0435, 0.1333, 0], ["Pd", "8h", 0.2308, 0.359, 0], ["Se", "8g", 0.4039, 0.9039, 0.25], ["Se", "16i", 0.1117, 0.8233, 0.2218]], "relaxed_in": "B3LYP", "starting_structure": "a measured one from the Crystallography Open Database", "before_relaxation": {"space_group": "P4_2/mbc", "cell": {"a": 11.565, "c": 6.998}, "sites": [["Pd", "8g", 0.1126, 0.6126, 0.25], ["Pd", "8h", 0.0451, 0.1307, 0], ["Pd", "8h", 0.2318, 0.3578, 0], ["Se", "8g", 0.4033, 0.9033, 0.25], ["Se", "16i", 0.1101, 0.823, 0.2248]]}}, "measured": ["Measured at 153 K: a = 11.565 Å and c = 6.998 Å (Zeitschrift für Kristallographie - New Crystal Structures 216, 485, 2001; COD 8101145). The relaxed volume is 8.4% larger. In the measured cell, the relaxed fractional coordinates put every atom within 0.04 Å of its measured place."], "notes_on_the_results": {"notes": ["Relaxed PdSe: space group P4_2/mbc, 48 atoms in the primitive cell, 21.14 Å³ per atom, 7.28 g/cm³", "Neighbours: Pd1 has 4 Se (2 at 2.49 and 2 at 2.51 Å) [PdSe₄ square, angles 81 to 94°]. Pd2 has 4 Se (2 at 2.49 and 2 at 2.56 Å) [PdSe₄ square, angles 80 to 103°]. Pd3 has 4 Se (2 at 2.47 and 2 at 2.50 Å) [PdSe₄ square, angles 80 to 94°]. Se1 has 4 Pd (2 at 2.47 and 2 at 2.49 Å). Se2 has 4 Pd at 2.49 to 2.56 Å. The shortest Pd–Pd distance is 3.33 Å.", "Formation energy: −0.463 eV per atom, from fcc Pd (space group Fm-3m, ferromagnetic in the lowest state that our search found in B3LYP, unlike the real metal) and trigonal Se (space group P3_121).", "Magnetism: no moments. No lower state with moments came from a search in r²SCAN, or from a start with high spins in B3LYP.", "r²SCAN had relaxed the crystal to 20.08 Å³ per atom.", "Band gap (B3LYP): 1.20 eV, indirect, from Z to a point near k = (0.47, 0, 0.5). At their nearest, the two edges' k-points lie 0.25 Å⁻¹ apart. The least direct gap is 1.25 eV, at a point near k = (0.42, 0, 0.5). On this structure r²SCAN's gap is 0.39 eV, and its least direct gap is 0.48 eV. Here k is in the reciprocal axes of the conventional cell."]}, "run_times": {"this_calculation": ["The learned potential PET-MAD, first guess at the structure, which DFT may not use (48 atoms): 14 s on 4 vCPUs (AMD EPYC).", "r²SCAN single point, 5 runs (48 atoms): from 14 s (2 k-points) to 2.2 min (64 k-points) on 4 vCPUs, summing to 7.2 min.", "r²SCAN single point, 2 runs (48 atoms, 64 k-points): 37 to 42 s each on 16 vCPUs (AMD EPYC).", "r²SCAN relaxation, 2 runs (48 atoms): 1.9 min (2 k-points, 4 steps) and 2.0 min (24 k-points, 5 steps) on 4 vCPUs.", "r²SCAN relaxation (48 atoms, 64 k-points, 6 steps): 69 s on 16 vCPUs (AMD EPYC).", "B3LYP single point, 2 runs (48 atoms, 2 k-points): 22 to 40 s each on 16 vCPUs (AMD EPYC).", "B3LYP single point, 2 runs (48 atoms): 33 s (2 k-points, spin-polarised) and 57 s (4 k-points) on 32 vCPUs.", "B3LYP single point (48 atoms, 2 k-points): 4.2 min on 16 vCPUs (AMD EPYC).", "B3LYP single point (48 atoms, 2 k-points, spin-polarised): 9.0 min on 32 vCPUs (Intel Xeon).", "PBEsol+U single point (48 atoms, 4 k-points, spin-polarised): 27 s on 4 vCPUs (AMD EPYC 9R45).", "B3LYP relaxation (48 atoms, 2 k-points, 6 steps): 77 s on 16 vCPUs (AMD EPYC).", "r²SCAN single point with band energies, 3 runs (48 atoms, 24 k-points): from 25 s (bands at 15 k-points) to 43 s (bands at 24 k-points) on 16 vCPUs (AMD EPYC), summing to 1.7 min.", "B3LYP single point with band energies (48 atoms, 4 k-points, bands at 6 k-points): 79 s on 32 vCPUs (AMD EPYC).", "Together these used 9.9 vCPU-hours."]}}